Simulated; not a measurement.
{"formula": "Ce2AuP2O", "space_group": "P-1", "property": "effective masses", "method": {"name": "r²SCAN without spin–orbit coupling or phonons, as the bare bands' conductivity masses, averaged over each edge's carriers at 300 K", "program": "The DFT code and BoltzTraP2 26.3.1", "known_error": "Our tests don't cover masses that fail their checks, or that are from a gap under 0.1 eV."}, "notes": ["Carrier masses, by BoltzTraP2 on the DFT code's bands in r²SCAN without spin–orbit coupling, whose gap is 0.08 eV. They are averaged over the carriers in all of a band edge's valleys at 300 K, with one relaxation time. Below, k is in the reciprocal axes of the conventional cell. The figures in these notes are only a guide, and aren't given as values.", "The remaining notes are on the crystal's structure and ground state.", "r²SCAN leaves the 4f electron of trivalent Ce at the Fermi level, which can make an insulator a metal. A partly filled 4f shell has several states in r²SCAN, and a calculation can end in one that is up to 0.1 eV per atom above the lowest.", "Beside the open 4f shell of trivalent Ce, Eu or Yb, the gap in r²SCAN usually opens at the 4f levels, and was 4 to 8 times too narrow in our tests on five oxides.", "r²SCAN can choose the wrong magnetic order, or give one to a crystal that really has none."], "caution": "Some of these results are doubtful; see the notes after them.", "structure": {"cell": {"a": 4.242, "b": 7.897, "c": 7.942, "alpha": 77.72, "beta": 75.15, "gamma": 75.28}, "sites": [["Ce", "2i", 0.1356, 0.1863, 0.0464], ["Ce", "2i", 0.1827, 0.7654, 0.3848], ["Au", "2i", 0.404, 0.3724, 0.2949], ["P", "2i", 0.1519, 0.4745, 0.7332], ["P", "2i", 0.4265, 0.954, 0.6429], ["O", "2i", 0.274, 0.8718, 0.0764]], "relaxed_in": "r²SCAN", "starting_structure": "a measured one from the Crystallography Open Database"}, "values": {"electron_mass_mₑ": null, "hole_mass_mₑ": null}, "ground_state": {"method": "r²SCAN", "program": "dft", "energy_above_hull_meV_per_atom": 0, "magnetic_order": "ferromagnetic", "kind_of_order_is_decided_in_this_method": false}, "notes_on_the_results": {"notes": ["Electrons, whose edge lies at a point near k = (0.09, 0.16, −0.28): 0.34 mₑ at 12° from the normal to the ac plane, 0.90 at 9° from a and 1.05 at 8° from the normal to the ab plane, with a harmonic mean of 0.60. Their density-of-states mass, that of one band with both spins which would hold as many carriers as all their valleys do, is 0.86 mₑ. At the edge's own wavevector, the next band of its spin lies 0.40 eV higher. Among the states within 0.1 eV of the edge, that vertical distance falls to about 0.16 eV. The other spin's edge lies about 0.06 eV higher.", "Holes, whose edge lies at a point near k = (0.05, 0.31, 0.41): 5.97 mₑ at 4° from a, 11.2 at 21° from the normal to the ac plane and 25.2 at 20° from [1−1−1], with a harmonic mean of 10.1. Their density-of-states mass, that of one band with both spins which would hold as many carriers as all their valleys do, is 6.81 mₑ. At the edge's own wavevector, the next band of its spin lies 0.13 eV lower. Among the states within 0.1 eV of the edge, that vertical distance falls to zero. The other spin's edge lies about 0.12 eV lower.", "With a gap under 0.1 eV the masses are unsure, since a slight error in the levels could close it, or change a light mass greatly.", "The remaining notes are on the crystal's structure and ground state.", "The crystal's relaxation began in space group C2/m with 12 atoms in the primitive cell, and didn't keep that symmetry.", "The magnetic order is undecided, since an order that lay near or below parallel spins in rougher runs has no final run on this structure."]}, "run_times": {"this_property": ["r²SCAN single point with band energies, 6 runs (12 atoms, 176 k-points, spin-polarised): from 18 min (bands at 320 k-points) to 21 min (bands at 250 k-points) on 16 vCPUs (AMD EPYC), summing to 1.9 h.", "BoltzTraP2, band interpolation and Boltzmann transport (12 atoms, 9 bands, 617 irreducible k-points): 11 s on 4 vCPUs (AMD EPYC).", "Together these used 30 vCPU-hours."]}}